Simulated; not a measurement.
{"property": "binding of a point defect to a dislocation", "host": "SiC", "host_structure": "zinc-blende", "dislocation": "Lomer edge dislocation", "burgers_vector": "1/2⟨110⟩, 3.08 Å long", "line": "⟨110⟩", "glide_plane": "{001}", "core": "Si core", "form": "5/7 ring (rings as seen along the line)", "defect": "Ga in place of Si", "series": ["Substitutes for Si, and its vacancy, at the Lomer edge dislocation (Si core) in 3C-SiC, by defect", "Ga in place of Si at the dislocations of 3C-SiC, by dislocation"], "definition": "The defect's energy in the perfect crystal less that at its best place found at the core, each over the same cell without it, so that a positive value means attraction. The defect is defined by the atoms added and removed, and may take any shape. The main value has the Fermi level at the middle of each method's own gap, and on each side the charge that HSE06 makes stable there, among those found. The cores' own bands keep their filling.", "cell": "A periodic cell of 560 atoms, 12.3 Å long along the line, has two straight dislocations of opposite sign. Each lies 15 Å from the nearest other, and the cell was strained to cancel its mean stress, except along the line. The two cores are chemically unlike. One dislocation takes the defect.", "method": "Plane-wave PAW DFT in our DFT code, at 0 K, with no vibrations or spin–orbit coupling. Every run has a cutoff of 330 eV (the middle of its fade, and below the program's default for many elements) and Gaussian smearing of 0.01 eV. r²SCAN relaxed the structures, at its own lattice. The values in HSE06 and a dielectric-dependent r²SCAN hybrid (15.3% exact exchange, which is 1/ε∞ in r²SCAN) are single points on those. Each supercell's energy follows our DFT code's search for lower electronic states, magnetic ones included. The reference is a perfect supercell of 576 atoms with the same length along the line. Forces are under 0.02 eV/Å, at the k-point (¼, ¼, ¼). Charged cells have Kumagai and Oba's correction, with r²SCAN's static permittivity (a mean of 9.8), and the two cells are aligned by the potential at the atoms farthest from the cores. A charge counts only where our own test finds its carriers bound to the defect, and not spread through the cell or along a core. A carrier that only a hybrid's own relaxation would trap is missed.", "search": "At the core the learned potential PET-MAD made 53 relaxations, from unlike sites and from random leaps. At each charge of the main search another learned potential relaxed 30 starts. DFT relaxed 10 structures: the lowest of those and some sites picked for their strain or bonding, and at other charges its own lowest and some with a bond opened. The perfect crystal was searched likewise, with 3 in DFT.", "known_errors": "This kind of calculation missed its small check against measurements. In Si, r²SCAN binds neutral O 44% and neutral B 90% more strongly than measured, and neutral Au 53% more weakly, though measurements average over sites. A weaker check of sites, mostly against images of nitride alloys, passed with 9 of 10: in eight cases in GaN, AlN and diamond (four from one experiment) r²SCAN puts the solute on the observed side of the core, as its size alone would, and in GaN it picks the dislocation that gathers more Al, but not the one that gathers more Mg. Binding energies in other hosts, and the charge levels, are unchecked. In 15 repeats, a cell with 1.8 times the atoms changed r²SCAN's binding by 0.025 eV (3%) on average, and by up to 0.08 eV (20%) for a charged dopant in GaAs. In 5, a longer line changed it by 0.016 eV (1%) on average. In 29 random cases, two searches from different seeds, one twice as wide and neither with exchanges of atoms, gave main values within 0.05 eV in 25. For a vacancy and an interstitial in SiC they differed by 0.6 and 0.7 eV (19 and 66%). In 6 cases the energy at some charge differed by over 0.1 eV, so the other charges and the levels are less sure. On 67 bindings in 14 semiconductors, r²SCAN in VASP differed by 0.024 eV (2%) on average, and at most by 0.18 eV (43%), for Cu in InP. That leaves out five in which VASP ended in another spin state, and those in which it gave no value. In 58 tests of r²SCAN, PBEsol and RPBE on small cells, these settings gave forces within 0.5% of those at 600 eV with the default cores.", "doubts": ["Some of these results are doubtful; see the notes after them."], "charge": {"at_the_core": -1, "in_the_perfect_crystal": -1}, "binding_energy_eV": {"r²SCAN": 0.74, "HSE06": 0.79, "dielectric-dependent r²SCAN hybrid": 0.77}, "agreement": "All find attraction. They span 0.05 eV, or 7% of their mean size.", "by_charge": {"+1": {"r²SCAN at the core": "leaves holes in a band", "r²SCAN in the perfect crystal": "leaves holes in a band"}, "0": {"r²SCAN at the core": "4 C at 2.03–2.23 Å, 1.0 μB", "r²SCAN in the perfect crystal": "4 C at 1.99–2.03 Å, 1.0 μB", "binding_eV": {"r²SCAN": 0.92, "HSE06": 1.01}}, "−1": {"r²SCAN at the core": "4 C at 2.03–2.28 Å, 0.0 μB", "r²SCAN in the perfect crystal": "4 C at 2.00 Å, 0.0 μB", "binding_eV": {"r²SCAN": 0.74, "HSE06": 0.79}}}, "charge_levels": {"about": "Transitions between the charges that count, in eV above the perfect crystal's valence edge, so with no shallow, hydrogen-like ones. HSE06 has only the charges that r²SCAN makes stable in or near its gap, at the core or in the crystal. The core's are given only within the window in which the clean core stays neutral, as judged by the clean array's bands and by opening a bond to trap two carriers.", "r²SCAN": {"crystal's_gap": 1.72, "in_the_perfect_crystal": {"0/−1": 0.17}, "window": [0.34, 1.66], "at_the_core": "none found", "binding_eV_with_the_Fermi_level_at_the_window's_ends": [0.75, 0.74]}, "HSE06": {"crystal's_gap": 2.23, "in_the_perfect_crystal": {"0/−1": 0.25}, "window": [0.34, 2.18], "at_the_core": {"0/−1": 0.47}, "binding_eV_with_the_Fermi_level_at_the_window's_ends": [0.92, 0.79]}}, "by_place": {"about": "r²SCAN's binding at each unlike place that it relaxed, with the charge −1 there and in the perfect crystal. ", "columns": ["x from the core's middle (Å)", "y", "the clean site's volume (% over the crystal's)", "nearest atoms", "binding (eV)"], "rows": [[-1.9, 0.3, 14.5, "4 C at 2.03–2.28 Å", 0.74], [0.0, 2.4, 12.6, "4 C at 2.07–2.12 Å", 0.64], [-3.3, 2.6, 5.4, "4 C at 2.02–2.09 Å", 0.25], [-7.8, 4.9, 0.0, "4 C at 1.97–2.02 Å", 0.0, "between the dislocations"], [-1.1, -2.2, 13.5, "3 C + 1 Si at 1.92–2.28 Å", -0.24], [0.0, -4.4, -11.1, "4 C at 1.93 Å", -0.85]]}, "structures_in_r²SCAN": {"about": "Of the main states. Atoms are given in Å from the guest, with z along the line, and at the core y normal to {001}. The crystal's nearest neighbours are 1.89 Å apart. A Löwdin charge depends on its basis, and suits only a comparison of the two places.", "clean_core": {"period_ang": 3.08, "in_6.16_ang_of_line": {"rings_of_3_4_5_or_7_atoms": {"5": 4, "7": 4}, "atoms_without_their_four_usual_neighbours": {"Si bonded to 3 C and 1 Si": 4}}, "shortest_and_longest_bonds_ang": {"Si–C": [1.8, 2.18], "Si–Si": [2.3, 2.3]}, "least_and_greatest_bond_angle_deg": [97, 129]}, "at_the_core": {"ang_from_the_core's_middle": 1.9, "side": "level with its middle", "clean_site's_Voronoi_volume_percent_over_the_crystal's": 14.5, "clean_site's_neighbours": {"C": 4}, "electron's_potential_energy_at_the_clean_site_over_the_far_atoms'_eV": -0.41, "nearest_atoms": "4 C at 2.03–2.28 Å", "ang_off_its_site": 0.07, "host_atoms_that_moved_over_0.3_bonds": 0, "Lowdin_charge_e": 0.5, "moment_added_to_the_cell_muB": 0.0, "charge_correction_eV": 0.1, "atoms": ["Ga 0.00 0.00 0.00", "C -0.45 -1.14 -1.62", "C -0.45 -1.14 1.62", "C -1.61 1.25 0.00", "C 2.05 1.00 0.00", "Si 0.72 -2.50 -1.55", "Si 0.72 -2.50 1.55", "Si -0.10 -0.05 -3.08", "Si -0.10 -0.05 3.08", "Si -1.41 2.30 -1.53", "Si -1.41 2.30 1.53", "Si -3.24 0.16 0.00", "Si 1.93 2.12 -1.53", "Si 1.93 2.12 1.53", "Si -2.12 -2.13 1.55", "Si -2.12 -2.13 -1.55"]}, "in_the_perfect_crystal": {"nearest_atoms": "4 C at 2.00 Å", "ang_off_its_site": 0.0, "host_atoms_that_moved_over_0.3_bonds": 0, "Lowdin_charge_e": 0.53, "moment_added_to_the_cell_muB": 0.0, "charge_correction_eV": 0.1, "atoms": ["Ga 0.00 0.00 0.00", "C 0.94 -0.67 1.63", "C 0.94 -0.67 -1.63", "C 0.00 2.00 0.00", "C -1.88 -0.67 0.00", "Si 0.01 -0.01 3.08", "Si 0.01 -0.01 -3.08", "Si 1.77 2.53 0.00", "Si -1.79 -2.51 0.00", "Si -2.68 -0.01 1.53", "Si 2.66 -0.01 1.55", "Si -0.88 2.53 1.53", "Si 0.90 -2.51 1.55", "Si 2.66 -0.01 -1.55", "Si 0.90 -2.51 -1.55", "Si -2.68 -0.01 -1.53", "Si -0.88 2.53 -1.53"]}}, "notes_on_the_results": {"doubts": ["So whatever happens over about 5 Å from a core may owe more to the cell than to a lone dislocation."]}, "run_times": ["r²SCAN relaxation of the host alone in the dipole's cell, with a search for lower electronic states, in our DFT code (560 atoms): 261 s on 16 vCPUs (AMD EPYC).", "a search of a defect's sites and shapes, with the learned potential PET-MAD, 2 runs (560 to 576 atoms): 236 to 265 s each on 16 vCPUs (AMD EPYC).", "r²SCAN relaxation of the defect in the dipole's cell, with a search for lower electronic states, in our DFT code, 10 runs (560 atoms): 19 to 96 s each on one H100.", "relaxations with a learned potential, and not DFT, 6 runs (560 to 576 atoms): 3 to 5 s each on one shared H100.", "HSE06 single point of the defect in the dipole's cell, with a search for lower electronic states, in our DFT code, 2 runs (560 atoms): 29 to 43 s each on one H100.", "HSE06 single point of the host alone in the dipole's cell, with a search for lower electronic states, in our DFT code (560 atoms): 32 s on one H100.", "r²SCAN relaxation of carriers that the clean core traps, in the dipole's cell, with a search for lower electronic states, in our DFT code, 2 runs (560 atoms): 277 to 365 s each on 16 vCPUs (AMD EPYC).", "dielectric-dependent r²SCAN hybrid single point of the defect in the dipole's cell, with a search for lower electronic states, in our DFT code (560 atoms): 46 s on one H100.", "dielectric-dependent r²SCAN hybrid single point of the host alone in the dipole's cell, with a search for lower electronic states, in our DFT code (560 atoms): 39 s on one H200.", "r²SCAN relaxation of the host alone in the perfect supercell, with a search for lower electronic states, in our DFT code (576 atoms): 245 s on 16 vCPUs (AMD EPYC).", "r²SCAN relaxation of the defect in the perfect supercell, with a search for lower electronic states, in our DFT code, 3 runs (576 atoms): 18 to 49 s each on one H100.", "HSE06 single point of the defect in the perfect supercell, with a search for lower electronic states, in our DFT code, 2 runs (576 atoms): 30 to 34 s each on one H100.", "HSE06 single point of the host alone in the perfect supercell, with a search for lower electronic states, in our DFT code (576 atoms): 29 s on one H200.", "dielectric-dependent r²SCAN hybrid single point of the defect in the perfect supercell, with a search for lower electronic states, in our DFT code (576 atoms): 46 s on one H100.", "dielectric-dependent r²SCAN hybrid single point of the host alone in the perfect supercell, with a search for lower electronic states, in our DFT code (576 atoms): 36 s on one H200."]}